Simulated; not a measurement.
{"formula": "BiOCl", "space_group": "P4/nmm", "property": "the electronic and static permittivities, Born charges and optical vibrations at Γ", "method": {"name": "the dielectric response, starting from the crystal as relaxed in LDA", "program": "our DFT code", "run_in": "LDA", "as_run": ["Our DFT code calculated the response to a field and the vibrations at Γ by perturbation theory in LDA, for the relaxed crystal."], "by_quantity": ["birefringence: LDA, of the electrons alone, at long wavelengths; in size", "refractive index: LDA, of the electrons alone, at long wavelengths"], "in_general": "Perturbation theory gives the electronic permittivity and, except in most magnets, the Born charges. Where it can't take the ground state's functional, another stands in. Harmonic vibrations give the ions' part. Against measurements, r²SCAN's electronic permittivity was typically 5% off (HSE06's 2%), at worst 31% high or 66% low, and the top frequency 3%. Across 120 crystals, r²SCAN's static permittivity was typically 4% off below 20, and 21% above. Our DFT code gives the electrons' response and force constants. A repeat uses VASP. Our own scripts take slopes where runs give only forces or Berry phases, impose symmetry and sum rules, find the modes, and apply Gonze and Lee's formulas."}, "notes": ["Our DFT code calculated the response to a field and the vibrations at Γ by perturbation theory in LDA, for the relaxed crystal."], "structure": {"origin_choice": 2, "cell": {"a": 3.851, "c": 7.169}, "sites": [["Bi", "2c", 0.25, 0.25, 0.1747], ["O", "2a", 0.75, 0.25, 0], ["Cl", "2c", 0.25, 0.25, 0.6448]], "relaxed_in": "LDA", "starting_structure": "a measured one from the Crystallography Open Database"}, "values": {"electronic_permittivity": 6.42, "static_permittivity": 34.3, "refractive_index": 2.533, "birefringence": 0.258, "lowest_optical_vibration_at_Γ_in_cm⁻¹": 76, "highest_vibration_at_Γ_without_the_longitudinal_shift_in_cm⁻¹": 477, "highest_vibration_at_Γ_with_the_longitudinal_shift_in_cm⁻¹": 533}, "notes_on_the_results": {"notes": ["Electronic permittivity ε∞, with the ions held: 6.84 in the plane of a and b and 5.56 along c, with a mean of 6.42. Well below the gap and above the vibrations, the mean gives a refractive index of 2.533, and the birefringence is 0.258, with the lower index for a field along c.", "Born charges in e, as means over directions: Bi +4.85 (principal values +3.77, +5.38 and +5.38), O −2.95 (principal values −3.30, −3.30 and −2.27), Cl −1.89 (principal values −2.09, −2.09 and −1.51).", "Static permittivity, with the ions free and the cell held: 44.3 in the plane of a and b and 14.1 along c, with a mean of 34.3. Of the 27.8 that the ions add to the mean, 21.0 comes from the vibration at 101 cm⁻¹ (kinetic energy 81% Cl and 17% Bi), 3.99 from that at 302 cm⁻¹ (92% O) and 2.42 from that at 133 cm⁻¹ (84% Cl and 16% Bi). The polar vibrations' mean frequency, weighted by what each adds and taken over inverse squares, is 112 cm⁻¹.", "Optical vibrations at Γ, without the longitudinal shift, in cm⁻¹: 76 (×2), 101* (×2), 133*, 150, 156 (×2), 198, 302* (×2), 403, 452 (×2), 477*. Those marked * are infrared-active. The lowest one's kinetic energy is 100% Bi, and the highest one's 93% O. With the field that a long polar wave brings, the highest frequency in any direction is 533 cm⁻¹."]}, "run_times": {"this_calculation": ["Our DFT code, LDA DFPT Γ-point phonons, permittivity and Born charges with their ground state (6 atoms, 128 k-points, 128-point k-mesh for the field's response in a reduced basis): 92 s on 4 vCPUs (Intel Xeon)."]}}